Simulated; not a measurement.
{"subject": "a clean grain boundary", "material": "HfO2 (monoclinic)", "boundary": "(121) twin boundary", "method": "Plane-wave PAW DFT in our DFT code, at 0 K, without vibrations or spin–orbit coupling. The cell is a periodic bicrystal of 192 atoms, with two equivalent boundaries about 17 Å apart. r²SCAN relaxed its atoms (to 0.01 eV/Å, from a shaken start in place of the program's test for saddles) and its third vector, with the other two held at r²SCAN's bulk lattice. The boundary's energy is the bicrystal's excess over the perfect crystal, on the same k-points in the plane. The work of separation is the energy to part one boundary into two faces in the same repeat, so it has no plastic work and no larger reconstruction. The faces are as the cut leaves them, and may keep part of the boundary. r²SCAN relaxed the faces on a coarser mesh, and their energy is on the bicrystal's. The values in HSE06 and PBEsol are single points on r²SCAN's structures, scaled evenly to each method's own bulk volume. The bicrystal's mesh has 8 k-points (4 in HSE06), a Gaussian smearing of 0.01 eV is extrapolated to none, and the smooth cutoff's middle is 540 eV in r²SCAN, 510 eV in HSE06 and 510 eV in PBEsol. The search for lower electronic states was on for these energies.", "search": "Potentials only proposed the structures. 2,118 trials, many with annealing, varied the grains' slide and the boundary's number of atoms, in one coincidence cell alone, at the crystal's own composition. Most ran on the learned potential NEP89, and the learned potential PET-MAD ranked the best. The first two searches, which were independent, ended on the same energy. r²SCAN relaxed 3 candidates, and this is the lowest that ended soundly, or the simplest within 0.003 J/m² plus 0.7% of it. The cut is the weakest that the potential found among 109 flat and wavy ones.", "lab_check": "Too few measurements could be compared to pass or fail our energies of oxides' boundaries. The mean error of r²SCAN was 0.83 J/m² for 2 loosely measured polycrystals, MgO and Al₂O₃ (45% of their size). Two or three ordered boundaries stood for each.", "our_tests": "These are of samples from all our crystals. Of 62 boundaries searched again, about three times as long and from other seeds, 4 fell by 3 to 5% in energy and no other by over 1%. In 30, grains 1.7 times as thick changed the energy by 1.3% on average (at most 6.5%), and the excess volume by 0.03 Å (10% of its mean). Relaxing 13 again, with no symmetry and the program's own tolerances and test for saddles, left 12 within 0.5%, while one grain of the other transformed. On six, VASP's r²SCAN was within 3% of our DFT code's in the work of separation, and in the energy within 4%, or 0.003 J/m² for a twin of 0.02.", "doubts": ["Its work of separation is an upper bound, as a larger repeat or a further search may find a weaker cut."], "geometry": {"relation": "The upper grain is the lower one turned by 180° about the boundary's normal.", "disorientation_deg": 75, "lower_grain's_directions": {"x": "[10-1]"}, "r²SCAN_lattice_constants_A": [5.113, 5.182, 5.295], "r²SCAN_beta_deg": 99.5, "space_group": "P2₁/c", "in_series": ["twins by 180° about the boundary's normal"]}, "boundary_energy_J_m2": {"r²SCAN": 1.461, "HSE06": 1.456, "PBEsol": 1.397}, "work_of_separation_J_m2": {"r²SCAN": 2.17, "HSE06": 1.88, "PBEsol": 2.03}, "agreement": "The methods agree on the sign of the boundary's energy, and span 4% of r²SCAN's value. The methods agree on the sign of the work of separation, and span 13% of r²SCAN's value.", "r²SCAN_plain_faces": {"about": "r²SCAN relaxed the perfect crystal's slab, 14 Å thick or more and in its smallest repeat, at the flat cut on this plane that the potential found weakest. Where the grains' planes differ, it's the mean of their two slabs. Those faces may be polar, and then lie far above the reconstructed ones that a real crystal would have. The work to those faces is the work of that cleaving less the boundary's energy.", "work_of_cleaving_the_perfect_crystal_J_m2": 3.98, "work_of_separation_to_those_faces_J_m2": 2.51}, "r²SCAN_form": {"about": "A bond joins unlike atoms within 2.81 Å, so any between like atoms go uncounted. An atom is disturbed if its nearest shells, of twelve or more atoms, lie, as a root mean square, over a tenth of the shortest bond from their places in either grain. A hole's radius is the distance from its middle to the nearest nucleus. Counts are for one boundary.", "excess_volume_A3_per_A2": 0.15, "repeat_in_coincidence_cells": 1, "repeat's_area_A2": 67.4, "the_boundary's_plane_is": "no mirror or glide plane", "disturbed_atoms_per_nm2": 54.9, "net_bonds_missing_per_nm2": 1.5, "bonds_cut_in_separation_per_nm2": 16.3, "shortest_distances_A": {"bicrystal": {"Hf–Hf": 2.94, "Hf–O": 1.97, "O–O": 2.44}, "bulk": {"Hf–Hf": 3.31, "Hf–O": 2.04, "O–O": 2.53}}, "roomiest_hole's_radius_A": {"bicrystal": 2.24, "bulk": 2.03}}, "r²SCAN_sites": {"about": "The 12 most disturbed of the boundary's unlike sites, and then the bulk's. The bulk's charges and moments are each element's mean.", "columns": ["element", "height_over_the_boundary_A", "in_each_repeat", "bonds", "shortest_bond_A", "mean_bond_A", "voronoi_volume_A3", "bader_charge_e"], "rows": [["O", -0.57, 1, 3, 2.02, 2.06, 12.1, -1.32], ["Hf", 1.17, 1, 6, 2.01, 2.07, 9.1, 2.68], ["O", -0.12, 1, 3, 2.05, 2.12, 14.7, -1.33], ["O", -0.56, 1, 4, 2.08, 2.3, 14.1, -1.39], ["O", 0.05, 1, 4, 2.13, 2.2, 12.2, -1.39], ["O", 0.61, 1, 3, 2.0, 2.07, 13.1, -1.32], ["O", 0.93, 1, 4, 2.1, 2.24, 13.4, -1.4], ["O", -0.17, 1, 3, 2.07, 2.15, 14.6, -1.34], ["Hf", -0.36, 1, 7, 2.01, 2.19, 10.0, 2.69], ["O", -1.75, 1, 3, 2.0, 2.03, 11.4, -1.31], ["O", 0.02, 1, 4, 2.11, 2.17, 11.3, -1.36], ["Hf", -1.23, 1, 7, 1.99, 2.13, 9.1, 2.7], ["Hf", "bulk", null, 7, 2.04, 2.15, 9.2, 2.73], ["O", "bulk", null, 4, 2.14, 2.2, 12.2, -1.36], ["O", "bulk", null, 3, 2.04, 2.08, 13.2, -1.36]]}, "band_edges_eV": {"about": "The bicrystal's levels are of its sampled k-points alone, which can miss their extremes by tenths of an eV, and a level within about 0.05 eV of an edge can't be told from it. The grains' edges are the perfect crystal's, aligned by the potentials at the atoms in their middles, and where the grains differ, the edge nearer to midgap is taken, and their offset alone narrows the cell's gap. A level beyond its edge, or a gap wider than the crystal's, comes from that sampling or the thin grains, and means only that no level was found in the gap there.", "r²SCAN": {"gap": 4.51, "the_perfect_crystal's_gap": 4.59, "highest_filled_level_over_the_valence_edge": 0.07, "lowest_empty_level_over_the_conduction_edge": 0.0}, "HSE06": {"gap": 5.66, "the_perfect_crystal's_gap": 5.71, "highest_filled_level_over_the_valence_edge": 0.06, "lowest_empty_level_over_the_conduction_edge": 0.02}, "PBEsol": {"gap": 3.97, "the_perfect_crystal's_gap": 3.97, "highest_filled_level_over_the_valence_edge": 0.04, "lowest_empty_level_over_the_conduction_edge": 0.06}}, "r²SCAN_other_forms": [{"repeat_in_coincidence_cells": 1, "boundary_energy_J_m2": 1.628, "excess_volume_A3_per_A2": 0.28}, {"repeat_in_coincidence_cells": 1, "boundary_energy_J_m2": 1.676, "excess_volume_A3_per_A2": 0.32}], "r²SCAN_structure": {"about": "The relaxed bicrystal, in Cartesian Å. One boundary lies at z = 16.56, and the other at about 0.", "cell": [[7.943, 0.0, 0.0], [0.238, 8.489, 0.0], [1.608, 1.807, 33.128]], "atoms": ["O 2.13 3.93 0.10", "O 5.48 2.95 0.15", "Hf 6.08 6.63 0.34", "O 4.21 7.78 0.55", "O 7.38 5.00 0.55", "Hf 4.54 1.29 0.97", "Hf 7.88 0.82 1.21", "O 0.29 2.72 1.73", "O 5.16 5.45 1.76", "O 7.31 7.31 1.78", "O 2.05 5.96 1.83", "Hf 6.48 3.76 1.87", "O 3.15 2.16 2.14", "Hf 1.93 3.82 2.26", "O 6.12 1.53 2.27", "O 1.12 0.22 2.69", "Hf 3.91 6.48 3.00", "O 8.03 4.80 3.14", "O 4.43 8.52 3.23", "Hf 0.56 6.80 3.36", "O 3.30 4.60 3.64", "O 6.02 3.40 3.96", "Hf 2.45 1.00 3.98", "O 1.40 2.75 4.08", "Hf 5.78 1.17 4.35", "O 2.40 7.23 4.37", "O 7.18 7.97 4.37", "O 5.12 6.09 4.60", "Hf 7.87 3.81 5.05", "O 4.01 2.10 5.06", "Hf 4.42 4.18 5.30", "O 8.29 5.91 5.38", "O 7.17 1.91 5.68", "Hf 6.45 6.82 6.02", "O 1.95 0.70 6.02", "O 5.32 8.54 6.04", "O 6.22 4.63 6.39", "O 3.08 5.29 6.39", "Hf 1.95 7.00 6.44", "O 1.01 3.43 6.76", "Hf 3.76 1.16 7.11", "O 8.06 7.92 7.13", "O 4.19 3.23 7.36", "Hf 8.27 1.51 7.38", "O 3.30 7.74 7.78", "Hf 2.38 4.15 8.08", "O 6.02 6.55 8.09", "O 1.29 5.89 8.14", "O 6.89 2.60 8.41", "O 2.16 1.94 8.45", "Hf 5.80 4.34 8.47", "O 4.88 0.74 8.77", "Hf 7.85 6.98 9.16", "O 3.99 5.26 9.19", "O 8.06 0.57 9.41", "Hf 4.42 7.33 9.43", "O 7.17 5.06 9.78", "Hf 6.23 1.49 10.10", "O 5.10 3.20 10.15", "O 1.96 3.86 10.16", "O 3.10 8.44 10.51", "O 6.23 7.79 10.52", "Hf 1.73 1.67 10.53", "O 1.01 6.58 10.87", "O 7.83 2.58 11.17", "Hf 3.76 4.30 11.24", "O 4.17 6.39 11.49", "Hf 8.26 4.68 11.50", "O 3.06 2.40 11.94", "O 1.24 9.01 12.17", "O 5.78 1.26 12.18", "Hf 2.40 7.31 12.19", "O 6.78 5.74 12.46", "Hf 5.73 7.48 12.56", "O 2.16 5.09 12.58", "O 4.88 3.89 12.91", "Hf 7.62 1.69 13.19", "O 3.99 8.46 13.32", "O 8.09 3.69 13.41", "Hf 4.27 2.01 13.55", "O 7.06 8.27 13.86", "O 2.06 6.96 14.28", "Hf 6.25 4.67 14.28", "O 5.03 6.33 14.41", "Hf 1.70 4.73 14.68", "O 6.14 2.53 14.71", "O 0.87 1.18 14.77", "O 3.02 3.03 14.79", "O 7.89 5.77 14.81", "Hf 8.24 7.67 15.34", "Hf 3.64 7.20 15.57", "O 8.74 3.49 16.00", "O 4.21 9.20 16.00", "Hf 2.10 1.86 16.21", "O 2.70 5.54 16.39", "O 6.05 4.56 16.45", "O 1.95 8.26 16.59", "O 7.07 9.03 16.61", "Hf 6.98 2.76 16.76", "O 7.82 6.65 17.17", "O 4.66 6.80 17.49", "Hf 5.28 8.79 17.73", "O 8.68 1.82 17.79", "O 5.53 2.23 18.14", "Hf 8.52 8.33 18.19", "Hf 6.48 5.62 18.24", "O 2.81 3.35 18.39", "O 7.56 3.97 18.49", "Hf 3.06 5.48 18.61", "O 1.94 7.15 18.99", "O 6.63 7.92 19.03", "O 3.87 9.22 19.10", "O 4.85 4.67 19.38", "Hf 1.06 2.94 19.57", "Hf 4.39 2.64 19.81", "O 8.77 9.28 20.03", "O 1.77 4.81 20.16", "O 3.87 6.70 20.45", "O 6.94 5.98 20.54", "Hf 2.70 8.34 20.59", "O 5.75 1.45 20.88", "O 2.64 2.13 20.92", "Hf 7.13 8.21 21.06", "O 7.87 3.30 21.24", "Hf 5.12 5.60 21.57", "O 9.00 7.29 21.70", "O 4.67 3.55 21.79", "Hf 8.54 5.22 21.86", "O 5.80 7.46 22.34", "Hf 6.48 2.59 22.55", "O 3.09 8.67 22.62", "O 7.80 9.34 22.69", "O 1.95 4.12 22.94", "O 6.72 4.77 22.96", "Hf 3.06 2.41 22.98", "O 3.97 5.99 23.26", "O 4.88 1.48 23.68", "Hf 9.20 8.22 23.69", "O 8.74 6.16 23.95", "Hf 4.67 7.88 23.99", "O 1.71 1.67 24.31", "Hf 2.63 5.25 24.63", "O 3.78 3.54 24.64", "O 6.94 2.85 24.64", "O 2.85 7.44 25.03", "O 6.01 6.75 25.04", "Hf 7.15 5.05 25.04", "O 8.08 8.63 25.37", "Hf 5.12 2.41 25.69", "O 8.99 4.14 25.73", "Hf 8.53 2.07 25.98", "O 4.91 8.81 25.99", "O 5.82 4.30 26.41", "Hf 6.73 7.89 26.69", "O 3.07 5.53 26.71", "O 7.84 6.17 26.74", "O 2.22 9.44 26.99", "O 6.70 1.62 27.05", "Hf 3.31 7.70 27.12", "O 3.99 2.84 27.34", "Hf 9.19 5.08 27.82", "O 5.11 6.75 27.88", "O 8.73 3.01 27.98", "Hf 4.67 4.70 28.11", "O 1.92 7.00 28.43", "Hf 2.66 2.09 28.62", "O 7.15 8.17 28.75", "O 4.04 8.84 28.79", "Hf 7.09 1.95 29.08", "O 2.85 4.32 29.13", "O 5.92 3.59 29.22", "O 8.02 5.48 29.51", "O 9.20 9.51 29.64", "Hf 5.40 7.65 29.87", "Hf 8.73 7.36 30.10", "O 4.93 5.62 30.29", "O 6.16 9.56 30.58", "O 3.16 2.37 30.64", "O 7.85 3.15 30.68", "Hf 6.73 4.82 31.07", "O 2.22 6.32 31.18", "O 6.98 6.95 31.29", "Hf 3.31 4.67 31.44", "Hf 9.21 1.96 31.49", "O 4.26 8.07 31.53", "O 9.05 8.47 31.88", "Hf 4.75 10.00 31.94", "O 5.13 3.50 32.18", "O 1.97 3.64 32.50", "Hf 2.81 7.54 32.91", "O 2.95 9.76 33.06", "O 7.84 2.03 33.09"]}, "run_times": ["search for the boundary's low forms, on the learned potential NEP89 (in LAMMPS) and the learned potential PET-MAD, 2 runs: 1,803 to 1,864 s each on 16 vCPUs (AMD EPYC).", "r²SCAN relaxation of the bulk, in our DFT code (12 atoms): 27 s on 16 vCPUs (AMD EPYC).", "r²SCAN relaxation of one form of the boundary, with single points of it and of the perfect crystal, in our DFT code, 3 runs (174 to 192 atoms): 582 to 734 s each on 16 vCPUs (AMD EPYC 9755, Intel Xeon).", "r²SCAN single points of the bicrystal and the perfect crystal, in our DFT code, 3 runs (174 to 192 atoms): 748 to 972 s each on 32 vCPUs (Intel Xeon).", "search for the weakest cut, on the learned potential PET-MAD (192 atoms): 412 s on 16 vCPUs (AMD EPYC).", "r²SCAN relaxation and single point of the cleaved cell, in our DFT code (192 atoms): 1,123 s on 32 vCPUs (Intel Xeon).", "HSE06 relaxation of the bulk, in our DFT code (12 atoms): 187 s on 16 vCPUs (AMD EPYC).", "HSE06 single points of the bicrystal and the perfect crystal, in our DFT code (192 atoms): 139 s on one H100.", "HSE06 single point of the cleaved cell, in our DFT code (192 atoms): 138 s on one H100.", "PBEsol relaxation of the bulk, in our DFT code (12 atoms): 27 s on 16 vCPUs (AMD EPYC).", "PBEsol single points of the bicrystal and the perfect crystal, in our DFT code (192 atoms): 615 s on 16 vCPUs (Intel Xeon).", "PBEsol single point of the cleaved cell, in our DFT code (192 atoms): 593 s on 32 vCPUs (AMD EPYC 9755).", "search for the perfect crystal's weakest flat cut, on the learned potential PET-MAD (84 atoms): 132 s on 8 vCPUs (Intel Xeon).", "r²SCAN relaxation and single point of the cleaved cell, in our DFT code (84 atoms): 237 s on 16 vCPUs (AMD EPYC)."]}